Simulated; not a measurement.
{"material": "Os(0001) on SnO₂(110) (rutile structure)", "family": "metal films on oxides and halides", "design": {"metal": "Os(0001)", "substrate": "SnO2(110)"}, "interface": "Os(0001) on SnO₂(110) (rutile structure)", "metal_structure": "hcp", "model": "A clean film on a clean face, at 0 K. It is strained to a common cell with at least six of its atoms to a layer, and never to a smaller one or a multiple of that, even where the two lattices match, so it usually meets the face at many different sites. The work of adhesion is the work to part them, or twice the metal's surface energy if that is less. The contact angle follows from it by the Young–Dupré equation.", "method": "r²SCAN+rVV10 with PAW at 450 eV, in the DFT code. The learned potential PET-MAD searched for the face's reconstruction and the film's placing, and DFT relaxed the lowest that it found, with the ceramic's lower half held and the film's outer layers rigid. There is no dipole correction. Each material's crystal and surface energy, and an insulator's band edges, were calculated once beforehand, and aren't among this design's timed runs.", "check_against_measurements": {"summary": "The work of adhesion was compared with published wetting, mostly read at second hand (Harding 1970, Ogino 1973, Li 1992, Gladkikh 2015, and others). Nearly all is of liquid drops, whose works were divided by 0.78, the median ratio of the liquids' measured tensions to the calculated surface energies. On 46 pairs, changes were 0.73 J/m² off, against 0.84 for predicting none, but changes of substrate alone were no better than predicting none, and Fe, Co and Ni on silica came out about 1 J/m² too low. So the least change is supported only for a change of metal. A single contact angle, fitted to all pairs, does better, at 0.60. Pairs that reacted in the laboratory were left out, though some are allowed here, such as Ti on MgO. The angle was not scored, and the height and the barrier are unchecked. Three pairs that were found later, on Y₂O₃ and BaTiO₃, were missed by 0.4 to 0.6 J/m², and leave those figures nearly as they are. Only 16 of the listed crystals were compared, so the rest are unchecked, as are films of Sb, Bi and compounds.", "properties": {"work of adhesion": {"bar": "missed, with an error in a change of 0.73 J/m² where at most 0.45 was allowed, and 73% of signs right where 80% were needed", "least_change_taken_as_resolved": "0.8 J/m²"}}, "failed": {"a work of adhesion's change between two substrates": "an error in a change of 0.68 J/m², against a bar of 0.45 and 0.60 for predicting no change"}}, "warnings": ["A barrier below about 1 eV may be no barrier at all, since r²SCAN's Fermi level stops near its own conduction edge, which lies up to 0.8 eV below HSE06's."], "caution": "Some of these results are doubtful; see the notes after them.", "work_of_adhesion_J_per_m2": 2.06, "work_to_part_J_per_m2": 2.06, "work_to_part_before_sides_relax_J_per_m2": 3.06, "work_to_part_by_PET_MAD_J_per_m2": 1.26, "given_back_as_sides_relax_J_per_m2": {"film": 0.06, "ceramic": 0.95}, "contact_angle_degrees": 116, "metal_surface_energy_J_per_m2": 3.64, "ceramic_surface_energy_mean_of_both_faces_J_per_m2": 1.61, "first_layer_above_highest_ceramic_atom_angstrom": 1.77, "first_layer_to_nearest_ceramic_atom": {"Os–O": {"least_angstrom": 1.99, "mean_angstrom": 2.76, "film_atoms": 10, "film_atoms_near_the_least": 4, "near_means_within_angstrom": 0.35}, "Os–Sn": {"least_angstrom": 2.84, "mean_angstrom": 3.36, "film_atoms": 10, "film_atoms_near_the_least": 2, "near_means_within_angstrom": 0.35}}, "in_the_top_angstrom_of_a_cell_of_the_bare_face": "1 O", "area_angstrom2": 64.4, "film_principal_strains": [0.03, -0.0318], "angle_as_laid_between_film_shortest_in_plane_bond_and_face_shortest_repeat_degrees": 14.7, "k_mesh": [4, 3, 1], "electron_barrier_with_HSE06_edges_eV": -0.04, "ceramic_HSE06_gap_on_its_mesh_eV": 2.92, "barrier_range_over_the_middle_atoms_eV": 1.13, "barrier_definition": "The bulk's HSE06 conduction edge, lined up on the electrostatic potential at the slab's middle atoms, less the slab's r²SCAN+rVV10 Fermi level. The range is the span of those atoms' line-ups. That span is between single sites of a thin, relaxed slab, and isn't the mean's error. In 173 test designs the innermost atoms alone moved the mean by at most about 0.25 eV.", "bulk_HSE06_and_r2SCAN_edges_seconds_on_16_CPUs": 33, "structure_relaxed_by_PET_MAD": {"cell_angstrom": [[-6.712, 3.197, 0.0], [-6.712, -6.395, 0.0], [0.0, 0.0, 28.666]], "elements": ["O", "O", "O", "Sn", "Sn", "Sn", "Sn", "Sn", "Sn", "O", "O", "O", "O", "O", "O", "O", "O", "O", "O", "O", "O", "Sn", "Sn", "Sn", "Sn", "Sn", "Sn", "O", "O", "O", "O", "O", "O", "O", "O", "O", "O", "O", "O", "Sn", "Sn", "Sn", "Sn", "Sn", "Sn", "O", "O", "O", "O", "O", "O", "O", "O", "O", "Os", "Os", "Os", "Os", "Os", "Os", "Os", "Os", "Os", "Os", "Os", "Os", "Os", "Os", "Os", "Os", "Os", "Os", "Os", "Os", "Os", "Os", "Os", "Os", "Os", "Os", "Os", "Os", "Os", "Os", "Os", "Os", "Os", "Os", "Os", "Os", "Os", "Os", "Os", "Os"], "positions_angstrom": [[-10.069, -3.197, 5.5], [-3.357, -0.0, 5.5], [-3.357, -3.197, 5.5], [-6.712, -3.198, 6.886], [-0.0, -0.0, 6.886], [-6.712, -0.0, 6.886], [-10.068, -1.599, 6.672], [-3.356, 1.599, 6.672], [-3.356, -1.599, 6.672], [-5.468, -4.796, 6.657], [-5.468, 1.598, 6.657], [-5.468, -1.599, 6.657], [-7.956, -1.599, 6.657], [-7.956, -4.796, 6.657], [-7.956, 1.598, 6.657], [-10.067, -3.198, 8.12], [-3.355, -0.0, 8.12], [-10.067, -0.0, 8.12], [-6.712, -3.197, 8.879], [-0.0, -0.0, 8.879], [-6.712, -0.0, 8.879], [-10.068, -3.197, 10.178], [-3.356, 0.0, 10.178], [-3.356, -3.197, 10.178], [-6.712, -1.599, 10.178], [-6.712, -4.796, 10.178], [-6.712, 1.599, 10.178], [-8.764, -1.599, 10.178], [-8.764, -4.796, 10.178], [-2.052, -1.599, 10.178], [-11.371, -1.599, 10.178], [-4.66, 1.599, 10.178], [-4.66, -1.599, 10.178], [-6.72, -3.23, 11.567], [-0.006, -0.0, 11.481], [-6.706, 0.035, 11.568], [-10.107, -3.185, 12.2], [-3.304, -0.012, 12.202], [-3.35, -3.193, 12.232], [-6.744, -3.175, 13.742], [0.004, 0.002, 13.481], [-6.669, -0.018, 13.744], [-10.06, -1.598, 13.477], [-3.351, 1.601, 13.421], [-3.357, -1.597, 13.486], [-5.39, -4.836, 13.715], [-5.409, 1.668, 13.583], [-5.376, -1.634, 13.459], [-8.039, -1.556, 13.463], [-8.008, -4.86, 13.601], [-8.028, 1.645, 13.743], [-9.914, -3.241, 14.72], [-3.505, 0.058, 14.723], [-3.372, -3.205, 14.877], [-6.437, -0.272, 16.625], [-9.104, -0.852, 16.725], [-9.747, -3.449, 16.706], [-11.028, 0.935, 16.741], [-11.805, -1.585, 16.756], [-12.435, -4.132, 16.732], [-13.686, 0.328, 16.633], [-14.399, -2.208, 16.728], [-8.318, 1.658, 16.76], [-17.104, -2.876, 16.704], [-6.836, 1.194, 18.823], [-9.524, 0.58, 18.839], [-10.208, -1.986, 18.812], [-11.575, 2.49, 18.794], [-12.238, -0.062, 18.821], [-12.908, -2.632, 18.826], [-7.527, -1.349, 18.799], [-14.902, -0.688, 18.806], [-15.587, -3.248, 18.82], [-10.868, -4.55, 18.808], [-6.397, -0.279, 21.011], [-9.082, -0.919, 21.011], [-9.753, -3.477, 21.011], [-11.096, 1.0, 21.011], [-11.767, -1.558, 21.011], [-12.438, -4.116, 21.011], [-13.78, 0.36, 21.011], [-14.451, -2.198, 21.011], [-8.411, 1.639, 21.011], [-17.136, -2.837, 21.011], [-6.845, 1.213, 23.166], [-9.53, 0.573, 23.166], [-10.201, -1.985, 23.166], [-11.543, 2.492, 23.166], [-12.214, -0.066, 23.166], [-12.885, -2.624, 23.166], [-7.516, -1.345, 23.166], [-14.899, -0.706, 23.166], [-15.57, -3.264, 23.166], [-10.872, -4.543, 23.166]]}, "structure_relaxed_by_DFT": {"cell_angstrom": [[-6.712, 3.197, 0.0], [-6.712, -6.395, 0.0], [0.0, 0.0, 28.666]], "elements": ["O", "O", "O", "Sn", "Sn", "Sn", "Sn", "Sn", "Sn", "O", "O", "O", "O", "O", "O", "O", "O", "O", "O", "O", "O", "Sn", "Sn", "Sn", "Sn", "Sn", "Sn", "O", "O", "O", "O", "O", "O", "O", "O", "O", "O", "O", "O", "Sn", "Sn", "Sn", "Sn", "Sn", "Sn", "O", "O", "O", "O", "O", "O", "O", "O", "O", "Os", "Os", "Os", "Os", "Os", "Os", "Os", "Os", "Os", "Os", "Os", "Os", "Os", "Os", "Os", "Os", "Os", "Os", "Os", "Os", "Os", "Os", "Os", "Os", "Os", "Os", "Os", "Os", "Os", "Os", "Os", "Os", "Os", "Os", "Os", "Os", "Os", "Os", "Os", "Os"], "positions_angstrom": [[-10.069, -3.197, 5.5], [-3.357, 0.0, 5.5], [-3.357, -3.197, 5.5], [-6.712, -3.198, 6.886], [-0.0, -0.0, 6.886], [-6.712, -0.0, 6.886], [-10.068, -1.599, 6.672], [-3.356, 1.599, 6.672], [-3.356, -1.599, 6.672], [-5.468, -4.796, 6.657], [-5.468, 1.598, 6.657], [-5.468, -1.599, 6.657], [-7.956, -1.599, 6.657], [-7.956, -4.796, 6.657], [-7.956, 1.598, 6.657], [-10.067, -3.198, 8.12], [-3.355, -0.0, 8.12], [-10.067, -0.0, 8.12], [-6.712, -3.197, 8.879], [-0.0, 0.0, 8.879], [-6.712, 0.0, 8.879], [-10.068, -3.197, 10.178], [-3.356, 0.0, 10.178], [-3.356, -3.197, 10.178], [-6.712, -1.599, 10.178], [-6.712, -4.796, 10.178], [-6.712, 1.599, 10.178], [-8.764, -1.599, 10.178], [-8.764, -4.796, 10.178], [-2.052, -1.599, 10.178], [-11.371, -1.599, 10.178], [-4.66, 1.599, 10.178], [-4.66, -1.599, 10.178], [-6.71, -3.223, 11.534], [-0.001, -0.001, 11.51], [-6.711, 0.031, 11.537], [-10.128, -3.175, 12.17], [-3.305, -0.018, 12.172], [-3.354, -3.193, 12.21], [-6.765, -3.165, 13.745], [-0.006, 0.005, 13.572], [-6.662, -0.027, 13.746], [-10.064, -1.598, 13.444], [-3.358, 1.603, 13.372], [-3.365, -1.594, 13.449], [-5.372, -4.815, 13.776], [-5.405, 1.651, 13.539], [-5.37, -1.643, 13.43], [-8.056, -1.548, 13.424], [-8.023, -4.833, 13.512], [-8.059, 1.622, 13.795], [-9.934, -3.248, 14.67], [-3.468, 0.061, 14.673], [-3.373, -3.204, 14.856], [-6.427, -0.29, 16.569], [-9.101, -0.865, 16.646], [-9.743, -3.468, 16.637], [-11.051, 0.925, 16.658], [-11.813, -1.588, 16.647], [-12.44, -4.138, 16.627], [-13.718, 0.319, 16.565], [-14.396, -2.22, 16.619], [-8.335, 1.641, 16.646], [-17.131, -2.888, 16.633], [-6.843, 1.186, 18.7], [-9.53, 0.566, 18.724], [-10.206, -2.0, 18.707], [-11.579, 2.475, 18.704], [-12.245, -0.076, 18.714], [-12.911, -2.644, 18.693], [-7.53, -1.364, 18.708], [-14.905, -0.711, 18.713], [-15.59, -3.262, 18.695], [-10.88, -4.562, 18.714], [-6.394, -0.289, 20.858], [-9.078, -0.929, 20.858], [-9.75, -3.486, 20.858], [-11.092, 0.99, 20.858], [-11.763, -1.568, 20.858], [-12.434, -4.126, 20.858], [-13.777, 0.35, 20.858], [-14.448, -2.208, 20.858], [-8.407, 1.629, 20.858], [-17.133, -2.847, 20.858], [-6.841, 1.203, 23.014], [-9.526, 0.564, 23.014], [-10.197, -1.994, 23.014], [-11.539, 2.482, 23.014], [-12.211, -0.076, 23.014], [-12.882, -2.634, 23.014], [-7.512, -1.355, 23.014], [-14.895, -0.715, 23.014], [-15.566, -3.273, 23.014], [-10.868, -4.552, 23.014]]}, "notes_on_the_results": {"known_limit": "The size of a negative barrier is unsure. Such a value says only that this method finds no barrier, with r²SCAN+rVV10's Fermi level above even HSE06's bulk conduction edge. Electrons can then enter the ceramic and bend its bands over 1 to 3 nm, so the value depends on the depth at which it's read, which here is the middle of a thin slab. On TiO₂ and titanates, and less so on NaTaO₃ and WO₃, a negative value may come more from the line-up than from bending, as it depends on which atoms place the edge. Which atoms place the edge correctly wasn't established."}, "run_times": ["search of a film's placings with PET-MAD (94 atoms): 50 s on 16 vCPUs (AMD EPYC).", "r²SCAN+rVV10 relaxation of a slab, 5 runs (40 to 94 atoms): 28 to 274 s each on 16 vCPUs (AMD EPYC).", "r²SCAN+rVV10 levels of a slab (94 atoms): 61 s on 16 vCPUs (AMD EPYC)."]}